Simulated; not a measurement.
{"formula": "Ni2Pt3Ag", "space_group": "P-3m1", "property": "plasma frequency and Fermi velocity", "method": {"name": "r²SCAN", "program": "The DFT code and BoltzTraP2 26.3.1", "known_error": "In our tests on 28 metals, its plasma frequencies missed the measured ones by 13% in the median and were mostly too high, most of all in the magnets Fe and FeSn, at 1.7 and 2.6 times the measured."}, "notes": ["BoltzTraP2 interpolated the bands from 231 irreducible k-points. The sums over the Fermi surface are at 300 K, without spin–orbit coupling. The plasma frequency is Drude's, unscreened. All electrons are taken to have one mean free path λ, which isn't calculated. Correlations that make electrons heavier are left out.", "These are the figures of the magnetic order that is given, and can change much with that order.", "The remaining notes are on the crystal's structure and ground state.", "r²SCAN can give a metal moments that are too large, or that the real one lacks, and can choose the wrong order."], "structure": {"cell": {"a": 2.745, "c": 13.167}, "sites": [["Ni", "2d", "1/3", "2/3", 0.159], ["Pt", "1a", 0, 0, 0], ["Pt", "2d", "1/3", "2/3", 0.6855], ["Ag", "1b", 0, 0, 0.5]], "relaxed_in": "r²SCAN", "starting_structure": "a calculated one from the Open Quantum Materials Database"}, "values": {"plasma_frequency_eV": 6.7, "rms_fermi_velocity_1e5_m_per_s": 6.24, "resistivity_times_mean_free_path_1e-16_ohm_m2": 7.93, "lowest_plasma_frequency_eV": 4.83, "highest_plasma_frequency_eV": 7.46, "resistivity_times_mean_free_path_along_best_axis_1e-16_ohm_m2": 6.65, "resistivity_times_mean_free_path_along_worst_axis_1e-16_ohm_m2": 12.9, "spin_polarisation_of_current_percent": 15}, "ground_state": {"method": "r²SCAN", "program": "dft", "energy_above_hull_meV_per_atom": 23, "magnetic_order": "ferromagnetic"}, "notes_on_the_results": {"notes": ["The plasma frequency is 7.46 eV in the ab plane and 4.83 along c, with a root mean square of 6.70.", "The resistivity times λ is 6.65 × 10⁻¹⁶ Ω m² in the ab plane and 12.9 along c, with a harmonic mean of 7.93.", "The mean plasma frequency is 5.08 eV for the majority spin and 4.37 eV for the minority spin, which add in squares. In these sums the two spins have 0.19 and 0.45 states per eV and atom, with root-mean-square velocities of 8.72 and 4.85 × 10⁵ m/s. With one relaxation time, the current's spin polarisation is 15%, in favour of the majority spin."]}, "run_times": {"this_property": ["r²SCAN single point with band energies, 3 runs (6 atoms, 1,296 k-points, spin-polarised): from 12 s (bands at 101 k-points) to 19 s (bands at 320 k-points) on 16 vCPUs (AMD EPYC), summing to 47 s.", "BoltzTraP2, band interpolation and Boltzmann transport, 2 runs (6 atoms, 19 bands): 29 s (101 irreducible k-points) and 32 s (231 irreducible k-points) on 4 vCPUs (AMD EPYC).", "Together these used 17 vCPU-minutes."]}}